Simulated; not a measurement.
{"formula": "TiIr", "space_group": "Cmcm", "property": "magnetic ground state among collinear orders", "method": {"name": "r²SCAN", "program": "dft", "known_error": "On metals with no moment on V to Ni or in an f shell in our tests, it told rightly whether a magnet has a net moment or is an antiferromagnet in 4 of 7, gave moments to 7 of 18 that have no magnetic order, and made weak magnets' moments several times too large. Its competing phases and elements may have used any of our builds. Put on one zero, their energies agreed within 0.13 meV per atom in nine of ten, but about one magnetic run in fifty ended in another state."}, "notes": ["The moments are spins alone, and a site's is that within a sphere whose radius is about 0.4 of its atom's shortest bond.", "A label such as Ti1 counts that element's sites, in the structure's order.", "The values with spin–orbit coupling rest on a further run, with no atom moved and the spins started along c. All the others leave it out."], "caution": "Some of these results are doubtful; see the notes after them.", "values": {"magnetic_order": "antiferromagnetic", "kind_of_order_is_decided_in_this_method": true, "net_moment_μB_per_formula_unit": 0.0, "site_moments_μB": {"Ti1": [0.45, -0.45]}, "with_spin_orbit": {"sizes_of_spin_moments_μB": {"Ti": {"from": 0.02, "to": 0.44}}}, "without_it_on_the_same_k_points": {"sizes_of_spin_moments_μB": {"Ti": {"from": 0.02, "to": 0.46}}}, "list_of_orders": [{"order": "the ground state's order (spins opposed in none of the Ti1–Ti1 pairs at 2.76 Å and all at 4.65 Å)", "energy_meV_per_magnetic_atom": -16.1}, {"order": "spins opposed in none of the Ti1–Ti1 pairs at 2.76 Å and half at 4.65 Å (0.3 μB on Ti)", "energy_meV_per_magnetic_atom": -6.8}, {"order": "spins opposed in half of the Ti1–Ti1 pairs at 2.76 Å and half at 4.65 Å (0.2 μB on Ti)", "energy_meV_per_magnetic_atom": -2.3}, {"order": "parallel spins (0.2 μB on Ti)", "energy_meV_per_magnetic_atom": 0}]}, "structure": {"cell": {"a": 6.908, "b": 8.205, "c": 4.197}, "sites": [["Ti", "4c", 0, 0.1074, 0.25], ["Ti", "4c", 0, 0.643, 0.25], ["Ir", "8g", 0.228, 0.3754, 0.25]], "relaxed_in": "r²SCAN", "starting_structure": "a calculated one from the Alexandria database"}, "ground_state": {"method": "r²SCAN", "program": "dft", "energy_above_hull_meV_per_atom": 0}, "notes_on_the_results": {"notes": ["By their coarse meshes of k-points, the list's energies can be several meV off.", "Spins are parallel out to 4.20 Å, and opposed in all of the Ti1–Ti1 pairs at 4.67 Å and in all at 5.36 Å. The spins form alternating (100) layers, 3.5 Å apart. DFT often gives a metal weak moments that the real one lacks, so this one's may not be real.", "This is the lowest state found from ten collinear starts. The list's distances and energies, per magnetic atom, are from rougher runs with fewer k-points, on the structure relaxed from parallel spins. With the two compared states relaxed and with the full k-points, this state lies 18.6 meV per magnetic atom below parallel spins. The list leaves out the state without moments, which lies at +1.7. The atoms that count as magnetic here are half of the Ti."]}}